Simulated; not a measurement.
{"formula": "CaGe2O5", "space_group": "Pbam", "property": "point defect", "of": {"defect": "Ca on Ge's site", "site": ["Ge", "4h", 0.1086, 0.6458, 0.5]}, "method": {"name": "HSE06 supercell at one k-point, with the atoms held where r²SCAN left them after a search in PBEsol, and corrected for its size", "program": "VASP 6.6.1, with our DFT code for the band gap and the permittivities, and pydefect 0.10.1 for the correction", "known_error": "This sort of defect wasn't checked systematically, but donors' levels deeper than 0.1 eV were 0.3 eV from measured ones on average, and anion vacancies' 0.5 eV; it binds localised holes less deeply than our study in r²SCAN, by up to 2 eV in the widest gaps."}, "notes": ["This Ca has no valence electron left to give once the defect's charge is −2, so at 0 the further holes are on the host's atoms, some of which may have formed a new bond. Only the nearest neighbours are listed, so longer bonds may be left out.", "The remaining notes are on the crystal's structure and ground state.", "The measured crystal that matches it was made under high pressure, and may be only metastable at normal pressure.", "The gap in r²SCAN is typically 20 to 30% too narrow, by our tests."], "caution": "Some of these results are doubtful; see the notes after them.", "structure": {"cell": {"a": 7.314, "b": 8.294, "c": 5.722}, "sites": [["Ca", "4g", 0.1352, 0.3337, 0], ["Ge", "4e", 0, 0, 0.2466], ["Ge", "4h", 0.1086, 0.6458, 0.5], ["O", "4f", 0, 0.5, 0.2918], ["O", "4g", 0.1573, 0.0552, 0], ["O", "4h", 0.1567, 0.0719, 0.5], ["O", "8i", 0.1057, 0.7926, 0.2602]], "relaxed_in": "r²SCAN", "starting_structure": "a measured one from the Crystallography Open Database"}, "values": {"host_band_gap_eV": 4.88, "stable_charges": [0, -1, -2], "further_charges_may_be_stable": true, "transition_levels": [{"charges": "0/-1", "above_valence_band_eV": 1.55, "below_conduction_band_eV": 3.32}, {"charges": "-1/-2", "above_valence_band_eV": 1.97, "below_conduction_band_eV": 2.91}]}, "ground_state": {"method": "r²SCAN", "program": "our DFT code", "energy_above_hull_meV_per_atom": 0, "magnetic_order": "none"}, "notes_on_the_results": {"notes": ["Charges from +4 to −2 were calculated, in a supercell of 128 atoms whose images lie 11.4 Å apart. There, at one mean-value k-point, away from Γ, VASP relaxed 25 defect structures with PBEsol, and then, with r²SCAN, the best at each charge that the defect held. A relaxation stops, often at its first step in the second functional, once it is predicted to gain under 4 meV more in the first or 8 meV in the second, and that gain is counted. One that runs out of steps may have up to 50 meV left. The size correction (after Kumagai and Oba) uses a static permittivity of 9.2 to 10.8 by axis. Of two sites it is on the one that is lowest at a charge of −2, by 0.02 eV in PBEsol. Its other charges were started only there, and on another site its levels may differ.", "VASP then ran HSE06 on four of the defect's structures and on the perfect cell, with the atoms held. Those are the states that were stable in r²SCAN or might become so, and the hybrid hasn't tested any other charge. The valence-band top is the perfect cell's highest level, moved by r²SCAN's step from its k-point to the true top, and the gap of 4.9 eV is HSE06's by our DFT code.", "As the Fermi level rises through the gap, the defect's charge goes from 0 to −1, then −2. (0/−1) lies 1.55 eV above the valence-band top and 3.32 eV below the conduction-band bottom. (−1/−2) lies 1.97 eV above the valence-band top and 2.91 eV below the conduction-band bottom. No positive state was found to be stable in the gap.", "Counting from the valence-band top, the study from r²SCAN's energies, in the same gap, has (0/−1) unsettled at 0.98 eV; (−1/−2) at 2.51 eV. That study's energy at a charge of −1 isn't plain r²SCAN's, whose self-interaction tends to spread a carrier. The trapped hole's energy is taken from its orbital, as calculated in the same structure without that carrier.", "At a charge of −2, it has 5 O at 2.11 to 2.19 Å, where Ge had 5 O at 1.82 to 1.87 Å. At a charge of −1, with one unpaired electron and 88% of the atoms' spin on two O, it has 5 O at 2.09 to 2.28 Å, where Ge had 5 O at 1.82 to 1.87 Å. At a charge of 0, it has 6 O at 2.12 to 2.46 Å, where Ge had 5 O at 1.82 to 1.87 Å, and lies 0.4 Å off the site, and one O atom has moved 2.1 Å off its site.", "At a charge of 0, HSE06 leaves a force of 1.2 eV/Å, net of any in the perfect cell, on an atom, so that state might gain up to some tenths of an eV by relaxing. With self-interaction taken out, the study in r²SCAN traps a hole 2.51 eV from the valence-band top, at a charge of −1. Methods can differ by half an eV or more on such a carrier, even on one structure.", "At a charge of +1, r²SCAN's own state would be stable. It is left out, since this method can't put a further hole's energy on the same footing as the trapped first one's, so the defect may well turn positive.", "HSE06 often makes so wide a gap too narrow, by a few tenths of an eV or, in the widest, by over 2 eV, so levels may lie further from one edge or both than is given, and one just inside the true gap may be missed."]}, "run_times": {"this_property": ["Our DFT code, r²SCAN single point (32 atoms, 24 k-points): 15 s on 4 vCPUs (AMD EPYC).", "Our DFT code, HSE06 single point with band energies (32 atoms, 16 k-points, bands at 1 k-point): 75 s on 16 vCPUs (AMD EPYC).", "Our DFT code, r²SCAN single point with band energies (32 atoms, 60 k-points, bands at 4 k-points): 20 s on 4 vCPUs (AMD EPYC).", "Our DFT code, r²SCAN DFPT Γ-point phonons, permittivity and Born charges with their ground state (32 atoms, 24 k-points, further k-points of its own for the field's response): 90 s on 16 vCPUs (AMD EPYC).", "pydefect, finite-size charge corrections, 39 runs: 2 to 10 s each on 4 vCPUs, summing to 2.0 min.", "Its runs, timed or not, include those on the perfect crystal, and the semilocal search for the defect's structures."]}}